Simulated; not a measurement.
{"material": "amorphous B₂Ti₂O₇ on AlGaAs₂", "family": "amorphous insulators on silicon, germanium and other cubic channels", "design": {"channel": "AlGaAs2", "host": "B", "guest": "Ti", "share": 0.5, "nitrogen": 0}, "what": "one periodic stack of amorphous B₂Ti₂O₇ and AlGaAs₂(001), with two interfaces", "formula": "Al24Ga24Ti26As40B26O103", "method": "A stack is periodic, with two abrupt interfaces on AlGaAs₂(001), and has no native oxide, interlayer, hydrogen or fixed charge. Both of the channel's faces end in Al and Ga. The insulator has just enough extra anions to take the electrons of the faces' cut bonds. The channel is an unstrained, ordered cell of eight atoms, and not a random alloy. The insulator was melted and quenched between the faces by the learned potential PET-MAD, with every mass set to 25 u, under restraints that keep the channel whole, its back bonds free of anions, the anions apart and the film unpolarised. Then r²SCAN relaxed it for up to about eight steps at one k-point, with the channel's inner planes held, and lined up the two sides by the potentials at their atoms. The insulator's edges are medians over 6 cells of the glass alone, which PET-MAD quenched and r²SCAN relaxed. They are from PBE0 with 1/ε∞ of exact exchange, in one snapshot of PET-MAD's zero-point and 300 K vibrations. The channel's edges are HSE06's at r²SCAN's lattice, with the valence edge raised as spin–orbit coupling raises r²SCAN's. The code is our DFT code, but for the channel's lattice and spin–orbit shift and the glass's ε∞, which are VASP's.", "check_against_measurements": {"summary": "This method failed its check, against internal photoemission from one group on 12 channels and photoemission from seven groups on silicon. Between channels, a change in the insulator's conduction edge over the channel's valence edge was 0.68 eV off (root mean square), where 0.5 was allowed and predicting no change gives 0.70. A change of insulator was 0.69 eV off for electrons, against 0.64, and 0.87 for holes, against 0.92. Without silica, both were about twice as far off as predicting no change. Against internal photoemission, the conduction edges of insulators other than silica lay 0.5 eV too low on silicon, on average, and 0.5 eV too high on germanium. Barriers for holes were 0.7 eV too high on average, and Al₂O₃'s and HfO₂'s on silicon 0.9 to 2.3 eV too high. Nine of the alloy channels weren't compared, SiGe among them. The channel's gap, which the barrier for electrons subtracts, is unchecked, as are the density, the permittivity and the bonds.", "properties": {}}, "caveats": ["The potential feels no long-range field, and it sets where the ions near the interface end up, and so the interface's dipole. Melting eight pairs again in r²SCAN moved their mean barriers by up to 0.7 eV, and the standard errors leave that out.", "A stack has a gap if r²SCAN gives it over 0.3 eV at its one k-point. The others are averaged in, and the mean is unsound if they are the majority.", "By our own rule, a cell is partly crystallised if its cations' strongest Bragg peak is over half a perfect crystal's. Glassy ones have 0.15 to 0.4 of it, and some lie between.", "The hybrid's gaps of these glasses can miss those of real films by about 2 eV either way. Silica's is 9.9 eV against a measured 8.9 (Afanas'ev and Stesmans, 2000)."], "this_stack": {"electron_barrier_ev": 0.554, "hole_barrier_ev": 3.882, "r2scan_gap_at_one_k_point_ev": 0.925}, "mean_of_all_stacks": {"electron_barrier_ev": 0.359, "hole_barrier_ev": 4.077, "percent_with_a_gap": 90.0}, "partly_crystallised": false, "strongest_bragg_peak_of_the_cations": 0.188, "mean_atom_of_the_channel_faces": {"bonds_to_insulator_anions": 2.062, "bonds_to_insulator_cations": 0.25, "bonds_along_the_face": 0.0, "share_with_under_four_bonds": 0.062}, "largest_force_left_ev_angstrom": 0.239, "quench_ps": 14.4, "structure_from_learned_potential": {"lattice_angstrom": [[11.347, 0.0, 0.0], [0.0, 11.347, 0.0], [0.0, 0.0, 33.087]], "sites_fractional": [["Al", 0.001, 0.9886, 0.4274], ["Ga", 0.2705, 0.27, 0.4213], ["Al", 0.0041, 0.5, 0.435], ["Ga", 0.2722, 0.767, 0.4167], ["Al", 0.4931, 0.9866, 0.4365], ["Ga", 0.7228, 0.2216, 0.4132], ["Al", 0.4978, 0.4913, 0.4357], ["Ga", 0.714, 0.7124, 0.4263], ["As", 0.1189, 0.3783, 0.3864], ["As", 0.3777, 0.1159, 0.3865], ["As", 0.1196, 0.8714, 0.3815], ["As", 0.3818, 0.6135, 0.3847], ["As", 0.6139, 0.3773, 0.3829], ["As", 0.8775, 0.1121, 0.3833], ["As", 0.6189, 0.8713, 0.3884], ["As", 0.8746, 0.6178, 0.3888], ["Al", 0.9996, 0.2495, 0.3431], ["Ga", 0.249, 0.0012, 0.3426], ["Al", 0.9928, 0.7429, 0.3429], ["Ga", 0.2481, 0.4995, 0.3431], ["Al", 0.4942, 0.2448, 0.3423], ["Ga", 0.7436, 0.9899, 0.3429], ["Al", 0.4991, 0.748, 0.3434], ["Ga", 0.7502, 0.4983, 0.3433], ["As", 0.1246, 0.125, 0.3001], ["As", 0.3754, 0.375, 0.3001], ["As", 0.1246, 0.625, 0.3001], ["As", 0.3754, 0.875, 0.3001], ["As", 0.6246, 0.125, 0.3001], ["As", 0.8754, 0.375, 0.3001], ["As", 0.6246, 0.625, 0.3001], ["As", 0.8754, 0.875, 0.3001], ["Al", 0.0, 0.0, 0.2572], ["Ga", 0.25, 0.25, 0.2572], ["Al", 0.0, 0.5, 0.2572], ["Ga", 0.25, 0.75, 0.2572], ["Al", 0.5, 0.0, 0.2572], ["Ga", 0.75, 0.25, 0.2572], ["Al", 0.5, 0.5, 0.2572], ["Ga", 0.75, 0.75, 0.2572], ["As", 0.1246, 0.375, 0.2143], ["As", 0.3754, 0.125, 0.2143], ["As", 0.1246, 0.875, 0.2143], ["As", 0.3754, 0.625, 0.2143], ["As", 0.6246, 0.375, 0.2143], ["As", 0.8754, 0.125, 0.2143], ["As", 0.6246, 0.875, 0.2143], ["As", 0.8754, 0.625, 0.2143], ["Al", 0.0, 0.25, 0.1715], ["Ga", 0.25, 0.0, 0.1715], ["Al", 0.0, 0.75, 0.1715], ["Ga", 0.25, 0.5, 0.1715], ["Al", 0.5, 0.25, 0.1715], ["Ga", 0.75, 0.0, 0.1715], ["Al", 0.5, 0.75, 0.1715], ["Ga", 0.75, 0.5, 0.1715], ["As", 0.1246, 0.125, 0.1286], ["As", 0.3754, 0.375, 0.1286], ["As", 0.1246, 0.625, 0.1286], ["As", 0.3754, 0.875, 0.1286], ["As", 0.6246, 0.125, 0.1286], ["As", 0.8754, 0.375, 0.1286], ["As", 0.6246, 0.625, 0.1286], ["As", 0.8754, 0.875, 0.1286], ["Al", 0.9959, 0.0079, 0.0837], ["Ga", 0.2437, 0.2518, 0.0857], ["Al", 0.004, 0.5006, 0.084], ["Ga", 0.2447, 0.7514, 0.0863], ["Al", 0.5022, 0.0009, 0.0865], ["Ga", 0.7515, 0.2462, 0.0842], ["Al", 0.497, 0.505, 0.0868], ["Ga", 0.7528, 0.7491, 0.0858], ["As", 0.1203, 0.3688, 0.0401], ["As", 0.3788, 0.131, 0.0467], ["As", 0.1196, 0.8765, 0.0424], ["As", 0.369, 0.6273, 0.0457], ["As", 0.6182, 0.3755, 0.0453], ["As", 0.8779, 0.1323, 0.0363], ["As", 0.6282, 0.8758, 0.0446], ["As", 0.89, 0.6422, 0.0418], ["Al", 0.9715, 0.2905, 0.9893], ["Ga", 0.2665, 0.991, 0.0077], ["Al", 0.9894, 0.787, 0.9897], ["Ga", 0.2771, 0.4704, 0.0038], ["Al", 0.4782, 0.2682, 0.0001], ["Ga", 0.7725, 0.9718, 0.0001], ["Al", 0.4861, 0.7633, 0.0059], ["Ga", 0.7777, 0.4823, 0.0164], ["O", 0.056, 0.0963, 0.7351], ["Ti", 0.5763, 0.3216, 0.693], ["O", 0.3145, 0.3598, 0.8698], ["O", 0.8641, 0.9307, 0.7297], ["B", 0.4118, 0.28, 0.7671], ["B", 0.4269, 0.8524, 0.7461], ["Ti", 0.9434, 0.5069, 0.7339], ["O", 0.2733, 0.5736, 0.7325], ["B", 0.2191, 0.3995, 0.6336], ["O", 0.6865, 0.7349, 0.5475], ["O", 0.2502, 0.8989, 0.6159], ["O", 0.0768, 0.3984, 0.7343], ["O", 0.6241, 0.0965, 0.8706], ["O", 0.1635, 0.5963, 0.8781], ["O", 0.7188, 0.3203, 0.6677], ["O", 0.0844, 0.8316, 0.7475], ["O", 0.3838, 0.5639, 0.8246], ["O", 0.659, 0.4679, 0.8167], ["O", 0.1901, 0.467, 0.8001], ["Ti", 0.1829, 0.7439, 0.7187], ["O", 0.873, 0.8722, 0.9773], ["O", 0.1332, 0.6616, 0.5284], ["Ti", 0.0817, 0.2196, 0.6882], ["B", 0.6561, 0.1472, 0.9517], ["O", 0.2549, 0.3321, 0.6022], ["O", 0.8597, 0.4473, 0.6941], ["B", 0.7875, 0.2898, 0.5782], ["O", 0.9203, 0.9006, 0.4603], ["O", 0.8221, 0.2081, 0.6049], ["B", 0.5742, 0.6838, 0.7501], ["O", 0.5842, 0.0091, 0.6402], ["O", 0.5131, 0.4105, 0.6524], ["Ti", 0.9499, 0.2701, 0.8913], ["O", 0.2914, 0.7914, 0.5445], ["O", 0.0831, 0.7464, 0.9514], ["O", 0.5428, 0.6598, 0.9722], ["O", 0.6995, 0.8467, 0.6195], ["O", 0.6743, 0.5986, 0.6318], ["O", 0.7272, 0.7409, 0.4818], ["Ti", 0.5083, 0.6817, 0.9208], ["O", 0.0211, 0.972, 0.5174], ["Ti", 0.4052, 0.9264, 0.6193], ["O", 0.2392, 0.7361, 0.4718], ["Ti", 0.6038, 0.4704, 0.6101], ["O", 0.2829, 0.0174, 0.9531], ["O", 0.2176, 0.5413, 0.9587], ["O", 0.0933, 0.092, 0.449], ["O", 0.6893, 0.3587, 0.5837], ["O", 0.6102, 0.3016, 0.8834], ["O", 0.9011, 0.3974, 0.7792], ["O", 0.2167, 0.2138, 0.7183], ["Ti", 0.6127, 0.9526, 0.9029], ["O", 0.8123, 0.358, 0.8885], ["O", 0.3773, 0.8755, 0.4394], ["B", 0.3835, 0.2972, 0.8449], ["O", 0.5536, 0.1755, 0.968], ["O", 0.7342, 0.2274, 0.9361], ["O", 0.1266, 0.3595, 0.658], ["B", 0.5062, 0.0687, 0.6669], ["O", 0.4066, 0.8801, 0.9825], ["O", 0.5512, 0.5698, 0.5688], ["O", 0.2487, 0.0498, 0.7634], ["O", 0.7119, 0.912, 0.847], ["O", 0.6898, 0.0266, 0.9493], ["O", 0.7902, 0.7818, 0.7975], ["Ti", 0.3942, 0.3494, 0.4995], ["B", 0.1947, 0.796, 0.6256], ["O", 0.3826, 0.3801, 0.4415], ["O", 0.6029, 0.1164, 0.4417], ["B", 0.3834, 0.955, 0.9491], ["O", 0.8905, 0.1268, 0.8745], ["O", 0.4204, 0.3659, 0.7375], ["O", 0.3583, 0.2343, 0.5493], ["B", 0.9286, 0.9073, 0.5009], ["B", 0.8097, 0.9456, 0.6938], ["O", 0.6113, 0.7305, 0.8288], ["O", 0.8923, 0.6394, 0.76], ["O", 0.9608, 0.0221, 0.5844], ["Ti", 0.0673, 0.3508, 0.7963], ["O", 0.607, 0.5994, 0.4455], ["Ti", 0.7412, 0.3504, 0.789], ["B", 0.7176, 0.2999, 0.9033], ["Ti", 0.617, 0.7184, 0.6007], ["O", 0.3032, 0.4247, 0.538], ["O", 0.9181, 0.4045, 0.463], ["O", 0.8499, 0.8564, 0.527], ["O", 0.0804, 0.1509, 0.5428], ["O", 0.5332, 0.1704, 0.6854], ["O", 0.0134, 0.2543, 0.9402], ["O", 0.4614, 0.9692, 0.9177], ["B", 0.7901, 0.6957, 0.7683], ["O", 0.3531, 0.7185, 0.9169], ["O", 0.256, 0.2424, 0.4782], ["Ti", 0.371, 0.8329, 0.4979], ["B", 0.154, 0.6605, 0.4877], ["O", 0.8513, 0.303, 0.5429], ["O", 0.5452, 0.5604, 0.8861], ["O", 0.2792, 0.0127, 0.5106], ["Ti", 0.1716, 0.4879, 0.6973], ["Ti", 0.9257, 0.1084, 0.6296], ["O", 0.6979, 0.9059, 0.6886], ["O", 0.0641, 0.6014, 0.7037], ["B", 0.56, 0.1989, 0.8701], ["O", 0.5312, 0.7912, 0.7423], ["O", 0.5146, 0.2122, 0.4997], ["Ti", 0.3689, 0.5027, 0.7691], ["O", 0.323, 0.8055, 0.7342], ["B", 0.7041, 0.809, 0.8251], ["O", 0.4482, 0.201, 0.8547], ["B", 0.759, 0.7832, 0.5185], ["Ti", 0.1627, 0.1185, 0.4963], ["Ti", 0.2, 0.6629, 0.9284], ["O", 0.4906, 0.9763, 0.4919], ["O", 0.0938, 0.592, 0.4618], ["O", 0.2632, 0.5006, 0.6493], ["O", 0.6915, 0.6598, 0.7478], ["O", 0.04, 0.3377, 0.8507], ["Ti", 0.5577, 0.5787, 0.833], ["O", 0.4474, 0.0097, 0.5734], ["Ti", 0.6035, 0.6138, 0.5086], ["B", 0.8314, 0.3348, 0.6804], ["O", 0.4814, 0.7254, 0.5013], ["B", 0.173, 0.145, 0.7515], ["O", 0.3843, 0.3713, 0.9836], ["O", 0.7032, 0.2668, 0.4713], ["O", 0.4758, 0.7833, 0.6181], ["O", 0.4402, 0.9629, 0.7612], ["B", 0.1971, 0.7262, 0.5563], ["O", 0.8637, 0.9997, 0.6621], ["O", 0.1397, 0.2188, 0.7865], ["O", 0.3916, 0.337, 0.8041], ["B", 0.6629, 0.9198, 0.6489], ["O", 0.1607, 0.7191, 0.596], ["O", 0.8685, 0.3989, 0.9845], ["O", 0.3986, 0.0176, 0.6668], ["O", 0.738, 0.5165, 0.5118], ["B", 0.3669, 0.0583, 0.7625], ["O", 0.5028, 0.5901, 0.7623], ["O", 0.6169, 0.798, 0.9096], ["B", 0.0178, 0.0496, 0.5507], ["Ti", 0.8013, 0.0671, 0.8352], ["O", 0.1757, 0.7725, 0.6657], ["O", 0.6599, 0.3435, 0.744], ["Ti", 0.8034, 0.382, 0.4988], ["O", 0.7522, 0.1988, 0.8076], ["O", 0.4265, 0.1648, 0.7636], ["B", 0.3019, 0.3323, 0.565], ["Ti", 0.992, 0.9633, 0.7581], ["O", 0.9127, 0.2463, 0.6798], ["O", 0.92, 0.0079, 0.8052], ["Ti", 0.4181, 0.0822, 0.5282], ["B", 0.604, 0.1953, 0.4732], ["O", 0.0811, 0.1251, 0.6463], ["Ti", 0.2499, 0.4977, 0.8499], ["O", 0.5039, 0.469, 0.4923]]}, "structure_after_r2scan": {"lattice_angstrom": [[11.347, 0.0, 0.0], [0.0, 11.347, 0.0], [0.0, 0.0, 33.087]], "sites_fractional": [["Al", 0.0019, 0.9935, 0.4275], ["Ga", 0.2694, 0.2759, 0.4206], ["Al", 0.0044, 0.5075, 0.4348], ["Ga", 0.275, 0.773, 0.4171], ["Al", 0.4935, 0.9941, 0.4374], ["Ga", 0.7259, 0.2236, 0.4138], ["Al", 0.4959, 0.498, 0.433], ["Ga", 0.72, 0.7245, 0.4227], ["As", 0.1174, 0.3828, 0.3866], ["As", 0.3764, 0.1202, 0.3875], ["As", 0.1214, 0.8749, 0.3825], ["As", 0.3796, 0.6191, 0.3842], ["As", 0.6178, 0.3791, 0.3837], ["As", 0.8782, 0.1151, 0.3834], ["As", 0.6182, 0.8793, 0.3878], ["As", 0.8757, 0.6209, 0.388], ["Al", 0.001, 0.2516, 0.3428], ["Ga", 0.2505, 0.003, 0.3424], ["Al", 0.996, 0.7459, 0.3426], ["Ga", 0.2479, 0.5005, 0.3425], ["Al", 0.4957, 0.2464, 0.3425], ["Ga", 0.7451, 0.9935, 0.342], ["Al", 0.5006, 0.7506, 0.3428], ["Ga", 0.7517, 0.4998, 0.3426], ["As", 0.1246, 0.125, 0.3001], ["As", 0.3754, 0.375, 0.3001], ["As", 0.1246, 0.625, 0.3001], ["As", 0.3754, 0.875, 0.3001], ["As", 0.6246, 0.125, 0.3001], ["As", 0.8754, 0.375, 0.3001], ["As", 0.6246, 0.625, 0.3001], ["As", 0.8754, 0.875, 0.3001], ["Al", 0.0, 0.0, 0.2572], ["Ga", 0.25, 0.25, 0.2572], ["Al", 0.0, 0.5, 0.2572], ["Ga", 0.25, 0.75, 0.2572], ["Al", 0.5, 0.0, 0.2572], ["Ga", 0.75, 0.25, 0.2572], ["Al", 0.5, 0.5, 0.2572], ["Ga", 0.75, 0.75, 0.2572], ["As", 0.1246, 0.375, 0.2143], ["As", 0.3754, 0.125, 0.2143], ["As", 0.1246, 0.875, 0.2143], ["As", 0.3754, 0.625, 0.2143], ["As", 0.6246, 0.375, 0.2143], ["As", 0.8754, 0.125, 0.2143], ["As", 0.6246, 0.875, 0.2143], ["As", 0.8754, 0.625, 0.2143], ["Al", 0.0, 0.25, 0.1715], ["Ga", 0.25, 0.0, 0.1715], ["Al", 0.0, 0.75, 0.1715], ["Ga", 0.25, 0.5, 0.1715], ["Al", 0.5, 0.25, 0.1715], ["Ga", 0.75, 0.0, 0.1715], ["Al", 0.5, 0.75, 0.1715], ["Ga", 0.75, 0.5, 0.1715], ["As", 0.1246, 0.125, 0.1286], ["As", 0.3754, 0.375, 0.1286], ["As", 0.1246, 0.625, 0.1286], ["As", 0.3754, 0.875, 0.1286], ["As", 0.6246, 0.125, 0.1286], ["As", 0.8754, 0.375, 0.1286], ["As", 0.6246, 0.625, 0.1286], ["As", 0.8754, 0.875, 0.1286], ["Al", 0.0003, 0.0042, 0.0838], ["Ga", 0.2485, 0.2474, 0.0863], ["Al", 0.0058, 0.4987, 0.0843], ["Ga", 0.2467, 0.75, 0.0869], ["Al", 0.5052, 0.9982, 0.0866], ["Ga", 0.7534, 0.2446, 0.0847], ["Al", 0.4995, 0.5022, 0.0865], ["Ga", 0.7574, 0.745, 0.0867], ["As", 0.1239, 0.3647, 0.0417], ["As", 0.3837, 0.1285, 0.0458], ["As", 0.126, 0.8743, 0.0418], ["As", 0.3679, 0.6237, 0.0461], ["As", 0.6223, 0.3728, 0.045], ["As", 0.8805, 0.1284, 0.0373], ["As", 0.6345, 0.872, 0.046], ["As", 0.8946, 0.6408, 0.0415], ["Al", 0.9758, 0.2854, 0.9925], ["Ga", 0.2752, 0.9863, 0.0071], ["Al", 0.0003, 0.7805, 0.9897], ["Ga", 0.281, 0.4628, 0.0051], ["Al", 0.4863, 0.2646, 0.9998], ["Ga", 0.7819, 0.963, 0.0024], ["Al", 0.494, 0.7561, 0.0088], ["Ga", 0.7814, 0.481, 0.0167], ["O", 0.0605, 0.0824, 0.7394], ["Ti", 0.5937, 0.3179, 0.7024], ["O", 0.3222, 0.315, 0.8772], ["O", 0.8263, 0.9534, 0.7304], ["B", 0.4227, 0.2311, 0.7729], ["B", 0.3904, 0.8125, 0.7395], ["Ti", 0.9503, 0.5006, 0.7372], ["O", 0.3129, 0.5181, 0.7353], ["B", 0.2299, 0.4052, 0.6364], ["O", 0.686, 0.7297, 0.5446], ["O", 0.2359, 0.9081, 0.6233], ["O", 0.0883, 0.3936, 0.7383], ["O", 0.6584, 0.0892, 0.8767], ["O", 0.1882, 0.5789, 0.8792], ["O", 0.7399, 0.2745, 0.6824], ["O", 0.0432, 0.8311, 0.749], ["O", 0.3985, 0.5033, 0.8351], ["O", 0.6804, 0.4625, 0.8264], ["O", 0.213, 0.4459, 0.8019], ["Ti", 0.1298, 0.763, 0.7114], ["O", 0.8844, 0.8683, 0.978], ["O", 0.1162, 0.6872, 0.5259], ["Ti", 0.1067, 0.2082, 0.6955], ["B", 0.6699, 0.1392, 0.9548], ["O", 0.2576, 0.3496, 0.6019], ["O", 0.8703, 0.4335, 0.6975], ["B", 0.8301, 0.3276, 0.5874], ["O", 0.9221, 0.9061, 0.4609], ["O", 0.8895, 0.2516, 0.6117], ["B", 0.5542, 0.6579, 0.7539], ["O", 0.6229, 0.0666, 0.6358], ["O", 0.5645, 0.4403, 0.6705], ["Ti", 0.9814, 0.2674, 0.8942], ["O", 0.2775, 0.8121, 0.5456], ["O", 0.0955, 0.7377, 0.9516], ["O", 0.5569, 0.6454, 0.9786], ["O", 0.6808, 0.8838, 0.6055], ["O", 0.696, 0.6508, 0.6371], ["O", 0.7282, 0.7471, 0.4793], ["Ti", 0.5242, 0.6686, 0.9274], ["O", 0.0151, 0.9822, 0.5185], ["Ti", 0.3922, 0.9228, 0.6164], ["O", 0.2425, 0.7432, 0.4725], ["Ti", 0.6426, 0.505, 0.625], ["O", 0.2957, 0.0057, 0.9521], ["O", 0.2156, 0.5249, 0.9591], ["O", 0.0912, 0.1, 0.4492], ["O", 0.752, 0.4065, 0.6028], ["O", 0.6394, 0.2936, 0.8887], ["O", 0.918, 0.4006, 0.7854], ["O", 0.2294, 0.1964, 0.7311], ["Ti", 0.6279, 0.935, 0.9068], ["O", 0.8419, 0.3484, 0.895], ["O", 0.3804, 0.8804, 0.4414], ["B", 0.3924, 0.2586, 0.8511], ["O", 0.5651, 0.1735, 0.9677], ["O", 0.7568, 0.2161, 0.942], ["O", 0.175, 0.3426, 0.6677], ["B", 0.5259, 0.0909, 0.6597], ["O", 0.4211, 0.8742, 0.9837], ["O", 0.559, 0.5709, 0.5858], ["O", 0.2432, 0.0305, 0.7751], ["O", 0.7162, 0.8969, 0.8526], ["O", 0.6974, 0.0174, 0.9529], ["O", 0.785, 0.7652, 0.8015], ["Ti", 0.3922, 0.3605, 0.4979], ["B", 0.1514, 0.824, 0.6243], ["O", 0.3838, 0.3848, 0.4405], ["O", 0.6047, 0.1211, 0.4429], ["B", 0.3963, 0.9431, 0.9492], ["O", 0.9205, 0.1258, 0.8765], ["O", 0.4547, 0.3238, 0.7484], ["O", 0.3603, 0.2495, 0.5493], ["B", 0.9263, 0.9136, 0.5015], ["B", 0.7964, 0.9599, 0.6905], ["O", 0.6091, 0.7181, 0.8363], ["O", 0.874, 0.6273, 0.7576], ["O", 0.9692, 0.0313, 0.5871], ["Ti", 0.0795, 0.3464, 0.798], ["O", 0.605, 0.6128, 0.4422], ["Ti", 0.7592, 0.3501, 0.7976], ["B", 0.7455, 0.2901, 0.9095], ["Ti", 0.6152, 0.733, 0.5986], ["O", 0.2989, 0.4368, 0.5361], ["O", 0.9197, 0.4151, 0.4649], ["O", 0.8465, 0.8603, 0.5269], ["O", 0.0784, 0.1609, 0.5432], ["O", 0.5164, 0.1932, 0.6806], ["O", 0.0311, 0.2506, 0.9438], ["O", 0.4739, 0.9533, 0.9171], ["B", 0.7752, 0.6865, 0.7701], ["O", 0.3681, 0.7041, 0.9244], ["O", 0.2522, 0.2564, 0.4783], ["Ti", 0.3696, 0.8419, 0.4992], ["B", 0.1495, 0.6745, 0.4864], ["O", 0.8526, 0.3221, 0.5465], ["O", 0.5594, 0.546, 0.8939], ["O", 0.2775, 0.0288, 0.5103], ["Ti", 0.1946, 0.485, 0.7025], ["Ti", 0.9505, 0.1175, 0.6335], ["O", 0.6946, 0.9135, 0.6768], ["O", 0.0808, 0.6011, 0.7127], ["B", 0.5912, 0.1901, 0.8758], ["O", 0.4821, 0.7356, 0.7359], ["O", 0.5128, 0.2245, 0.4987], ["Ti", 0.3825, 0.4552, 0.7797], ["O", 0.2841, 0.7856, 0.7218], ["B", 0.703, 0.7942, 0.8306], ["O", 0.4813, 0.1835, 0.8601], ["B", 0.7584, 0.785, 0.5172], ["Ti", 0.1599, 0.1324, 0.4958], ["Ti", 0.2125, 0.6502, 0.9301], ["O", 0.4891, 0.9857, 0.4932], ["O", 0.0944, 0.6034, 0.4602], ["O", 0.2496, 0.5172, 0.6497], ["O", 0.673, 0.6661, 0.75], ["O", 0.0809, 0.3552, 0.8564], ["Ti", 0.5631, 0.5609, 0.8403], ["O", 0.4394, 0.0175, 0.5736], ["Ti", 0.605, 0.6242, 0.4999], ["B", 0.8496, 0.3136, 0.6887], ["O", 0.4781, 0.7332, 0.506], ["B", 0.1717, 0.1255, 0.7611], ["O", 0.3907, 0.3679, 0.9842], ["O", 0.7072, 0.2697, 0.473], ["O", 0.4675, 0.7852, 0.6148], ["O", 0.4122, 0.9139, 0.76], ["B", 0.1751, 0.7547, 0.5542], ["O", 0.87, 0.0139, 0.6636], ["O", 0.1229, 0.2009, 0.7939], ["O", 0.3778, 0.2798, 0.8089], ["B", 0.6684, 0.9536, 0.6377], ["O", 0.1216, 0.7579, 0.5915], ["O", 0.8764, 0.3959, 0.9863], ["O", 0.4363, 0.0094, 0.6604], ["O", 0.7245, 0.5148, 0.5112], ["B", 0.3597, 0.0205, 0.7669], ["O", 0.51, 0.5638, 0.7761], ["O", 0.6377, 0.7854, 0.9191], ["B", 0.0175, 0.0593, 0.5516], ["Ti", 0.811, 0.0654, 0.8431], ["O", 0.096, 0.8042, 0.6609], ["O", 0.6822, 0.3467, 0.7529], ["Ti", 0.8045, 0.3869, 0.5], ["O", 0.7695, 0.1964, 0.815], ["O", 0.4366, 0.1157, 0.7662], ["B", 0.302, 0.348, 0.564], ["Ti", 0.9606, 0.9664, 0.7585], ["O", 0.9443, 0.2393, 0.6887], ["O", 0.9128, 0.992, 0.809], ["Ti", 0.4165, 0.0939, 0.5285], ["B", 0.6049, 0.2027, 0.4735], ["O", 0.1042, 0.1171, 0.6521], ["Ti", 0.241, 0.4483, 0.858], ["O", 0.4981, 0.4864, 0.4899]]}, "definitions": "The barrier for holes is the channel's valence edge less the insulator's, and that for electrons is the insulator's conduction edge less the channel's. By our own rule, the glass's valence edge passes over one filled level for every 20 anions, which in oxides usually puts it 0.2 to 0.7 eV under the highest, and with nitrogen can put it further. Its conduction edge passes over up to as many empty levels that are spread over fewer than ten atoms.", "run_times": ["r²SCAN and HSE06 on the channel's crystal in our DFT code (8 atoms): 41 s on 16 vCPUs (AMD EPYC).", "melt, quench and vibrations of the glass with PET-MAD, 6 runs (110 atoms): 1,914 to 2,860 s each on 4 vCPUs (AMD EPYC).", "r²SCAN relaxation of the glass in our DFT code, 6 runs (110 atoms): 242 to 987 s each on 16 vCPUs (AMD EPYC, Intel Xeon).", "levels of the glass in our DFT code, once with HSE06 and twice with dielectric-dependent PBE0, 6 runs (110 atoms): 272 to 730 s each on 16 vCPUs (AMD EPYC, Intel Xeon).", "melt and quench of the insulator on the channel with PET-MAD, 10 runs (243 atoms): 1,064 to 1,293 s each on 16 vCPUs (AMD EPYC).", "r²SCAN relaxation of the stack in our DFT code, 10 runs (243 atoms): 284 to 983 s each on 16 vCPUs (Intel Xeon)."]}